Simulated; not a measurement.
{"formula": "V2C", "space_group": "Pbcn", "property": "relaxed structure and ground state", "method": {"name": "r²SCAN+rVV10", "program": "dft", "in_general": "The crystal is relaxed with density functional theory in a plane-wave PAW code, using r²SCAN+rVV10, with spin. That is r²SCAN, a meta-GGA functional, with the nonlocal rVV10 term for dispersion forces. DFT starts from a learned potential's guess (PET-MAD or PET-OMat) where that lies near the starting structure, and from the starting structure too where the guess goes far. A few collinear magnetic orders are tried wherever a moment survives, and the relaxation keeps the starting symmetry unless such an order lowers it. All this is at 0 K, for perfectly ordered crystals, without zero-point energy, spin–orbit coupling or a Hubbard U."}, "structure": {"cell": {"a": 4.502, "b": 5.729, "c": 4.993}, "sites": [["V", "8d", 0.2423, 0.117, 0.0757], ["C", "4c", 0, 0.3748, 0.25]], "relaxed_in": "r²SCAN+rVV10", "starting_structure": "a measured one from the Crystallography Open Database", "before_relaxation": {"space_group": "Pbcn", "cell": {"a": 4.567, "b": 5.744, "c": 5.026}, "sites": [["V", "8d", 0.247, 0.132, 0.079], ["C", "4c", 0, 0.38, 0.25]]}}, "values": {"volume_Å3_per_atom": 10.73, "density_g_per_cm3": 5.87, "formation_energy_eV_per_atom": -0.577, "cohesive_energy_eV_per_atom": 6.44, "band_gap_eV": 0.0, "magnetic_order": "none"}, "measured": ["Measured at an unlisted temperature: a = 4.567 Å, b = 5.744 Å and c = 5.026 Å (Dopovidi Akademii Nauk Ukrains'koi RSR, Seriya A: Fiziko-Matematichni Ta Tekhnichni Nauki 41, 387, 1979; COD 1533881). The relaxed volume is 2.3% smaller. In the measured cell, the relaxed fractional coordinates put every atom within 0.09 Å of its measured place."], "notes_on_the_results": {"notes": ["Relaxed V₂C: space group Pbcn, 12 atoms in the primitive cell, 10.73 Å³ per atom, 5.87 g/cm³", "Neighbours: V has 3 C (1 at 2.00, 1 at 2.01 and 1 at 2.03 Å) and 12 V at 2.67 to 2.93 Å. C has 6 V (2 at 2.00, 2 at 2.01 and 2 at 2.03 Å) [CV₆ octahedron, angles 87 to 93°].", "Formation energy: −0.577 eV per atom, from bcc V (space group Im-3m) and graphite (space group P6_3/mmc).", "Magnetism: no moments. No lower state came from starting with parallel or opposed spins.", "Band gap (r²SCAN+rVV10): none, so it is a metal. The density of states at the Fermi level, averaged over about 0.1 eV, is 0.46 per eV per atom."]}, "run_times": {"this_calculation": ["r²SCAN+rVV10 single point, 2 runs (12 atoms): 12 s (72 k-points, spin-polarised) and 15 s (252 k-points, light settings) on 4 vCPUs (AMD EPYC).", "r²SCAN+rVV10 single point, 8 runs (12 atoms): from 5 s to 11 s (both of those: 252 k-points, spin-polarised, light settings) on 16 vCPUs, summing to 59 s.", "r²SCAN+rVV10 relaxation (12 atoms, 300 k-points, 7 steps): 8 s on 16 vCPUs (AMD EPYC).", "r²SCAN+rVV10 single point with band energies (12 atoms, 360 k-points, bands at 300 k-points): 13 s on 16 vCPUs (Intel Xeon).", "Together these used 23 vCPU-minutes."]}}